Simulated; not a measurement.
{"formula": "HgIn2Te4", "space_group": "I-42m", "property": "an insulator's quasiparticle gap, with spin–orbit coupling", "method": {"name": "G₀W₀ with spin–orbit coupling, starting from the crystal as relaxed in r²SCAN+rVV10", "program": "dft", "run_in": "G₀W₀ with spin–orbit coupling", "as_run": ["G₀W₀ from r²SCAN, by the DFT code, on the structure that r²SCAN+rVV10 relaxed in the DFT code, with the screening's full dependence on frequency and without phonons. Each band edge is then moved as spin–orbit coupling moves it in r²SCAN."], "by_quantity": ["band gap, least direct gap: G₀W₀ from r²SCAN, plus r²SCAN's shift by spin–orbit coupling"], "in_general": "One step of many-body perturbation theory corrects the band edges, usually r²SCAN's. With elements beyond Ni, each then moves as spin–orbit coupling moves it in r²SCAN. Excitons and phonons are left out. On 23 heavy-atom crystals it missed measured gaps by 0.2 eV on average and 0.9 at worst, mostly too wide. Beyond those, CsF's was 0.8 too narrow. Copper's filled d levels make gaps about 1 eV too narrow, probably partly because our basis is incomplete. The DFT code calculates the quasiparticle levels, and r²SCAN's with and without the coupling. Our own scripts extrapolate the first in plane waves and k-points, interpolate them onto the crystal's denser bands, and add the coupling's effect.", "caveats": ["No parameter was fitted to measurement, but r²SCAN is G₀W₀'s usual start here because it came nearest to measured gaps in tests, which may have included this crystal.", "Two orderings of Hg and In have been reported. This is the one in I-42m, and the one in I-4 is calculated apart."]}, "notes": ["G₀W₀ from r²SCAN, by the DFT code, on the structure that r²SCAN+rVV10 relaxed in the DFT code, with the screening's full dependence on frequency and without phonons. Each band edge is then moved as spin–orbit coupling moves it in r²SCAN."], "values": {"band_gap_by_G₀W₀_plus_r²SCAN's_shift_by_spin–orbit_coupling_in_eV": 1.09, "least_direct_gap_by_G₀W₀_plus_r²SCAN's_shift_by_spin–orbit_coupling_in_eV": 1.09, "excess_of_the_least_direct_gap_over_the_band_gap_by_G₀W₀_plus_r²SCAN's_shift_by_spin–orbit_coupling_in_eV": 0}, "structure": {"cell": {"a": 6.217, "c": 12.663}, "sites": [["Hg", "2a", 0, 0, 0], ["In", "4d", 0, 0.5, 0.25], ["Te", "8i", 0.2794, 0.2794, 0.1131]], "relaxed_in": "r²SCAN+rVV10", "starting_structure": "a guess, made by ordering Hg and In as in a defect stannite, in the cell of an entry of the Crystallography Open Database"}, "notes_on_the_results": {"notes": ["Band gap in G₀W₀, with spin–orbit coupling: 1.09 eV, direct, at Γ. Without the coupling the band gap is 1.34 eV. The steps and the error that follow are of that gap.", "In r²SCAN without rVV10, G₀W₀'s two edge states lie 0.89 eV apart. With bare exact exchange in place of r²SCAN's exchange and correlation they would lie 5.7 eV apart, so screening takes back 4.3 eV. The quasiparticles' weights Z are 0.76 at the top and 0.78 at the bottom.", "Convergence: 64 k-points, with the screening and the empty bands cut off at 100 eV, give an unconverged 1.28 eV. Extrapolating the mesh, from 32 and 64 points, changes that by +0.03 eV. Extrapolating the basis, by runs with harder PAW files and cutoffs of up to 260 eV on a coarser mesh, and by a remainder that is fitted to higher cutoffs in small cells, changes it by +0.03 eV. The numerical error is about ±0.06 eV, mostly from the basis."], "on_the_method": {"caveats": ["The numerical error is about ±0.06 eV, mostly from the basis."], "uncertainty_of_the_calculation": {"band gap": "0.06 eV"}}}, "run_times": {"this_calculation": ["G₀W₀@r²SCAN quasiparticle energies with their ground state, 4 runs (7 atoms): from 1.7 min (4 k-points, 611 bands, 100 eV screening cutoff) to 7.1 min (32 k-points, 611 bands, 100 eV screening cutoff) on 4 vCPUs, summing to 17 min.", "G₀W₀@r²SCAN quasiparticle energies with their ground state, 2 runs (7 atoms): 7.8 min (4 k-points, 2,392 bands, 260 eV screening cutoff) and 11 min (4×4×4 k-mesh, 611 bands, 100 eV screening cutoff) on 16 vCPUs (Intel Xeon).", "r²SCAN+rVV10 single point with band energies, 2 runs (7 atoms, 5×5×5 k-mesh): 25 s (bands at 8 k-points) and 31 s (bands at 1 k-point) on 4 vCPUs (AMD EPYC).", "r²SCAN single point, 2 runs (7 atoms): 10 s (36 k-points) and 23 s (147 k-points) on 4 vCPUs.", "r²SCAN single point with band energies, 5 runs (7 atoms, 5×5×5 k-mesh): from 8 s (bands at 1 k-point) to 53 s (bands at 61 k-points) on 4 vCPUs, summing to 2.3 min.", "r²SCAN+SOC single point with band energies (7 atoms, 75 k-points, with a search for the band edges over many further k-points): 47 s on 16 vCPUs (AMD EPYC).", "Together these used 6.7 vCPU-hours."]}}